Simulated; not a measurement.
{"formula": "Sc7Al3", "space_group": "Immm", "property": "Bader charges", "method": {"name": "r²SCAN, with Bader's analysis of the density", "program": "our DFT code", "known_error": "In our tests on over 100 crystals, our DFT code's and VASP's mean charges of an element differed by 0.01 e in the median, and by about 0.3 e at most, in perchlorates, where our DFT code's match a calculation with all the electrons."}, "notes": ["Sites are numbered by element in the order of the structure's list, and are given only where an element's atoms differ by 0.05 e or more.", "A Bader charge is not an oxidation state: in a salt it's usually smaller, and in an alloy it also counts how the atoms share the space.", "Our own script averages the atoms' charges, and gives any maximum of the density on a bond between two like atoms of a non-metal or metalloid to those atoms.", "Electrons between the atoms, as in an electride, count as an atom's unless the density has a maximum there."], "caution": "The crystal's structure or ground state is in some doubt; see the notes after the results.", "structure": {"cell": {"a": 4.748, "b": 6.2, "c": 14.668}, "sites": [["Sc", "2a", 0, 0, 0], ["Sc", "4j", 0.5, 0, 0.2994], ["Sc", "8l", 0, 0.2466, 0.3901], ["Al", "2d", 0.5, 0, 0.5], ["Al", "4i", 0, 0, 0.1985]], "relaxed_in": "r²SCAN", "starting_structure": "a calculated one from the Alexandria database"}, "values": {"mean_charges_e": {"Sc": 1.09, "Al": -2.39}, "charges_of_unlike_sites_e": {"Sc1": 1.09, "Sc2": 1.13, "Sc3": 1.07, "Al1": -2.33, "Al2": -2.42}, "mean_basin_volumes_Å3": {"Sc": 15.0, "Al": 35.7}, "electrons_outside_the_atoms_per_formula_unit": 0.45}, "ground_state": {"method": "r²SCAN", "program": "our DFT code", "energy_above_hull_meV_per_atom": 16, "magnetic_order": "ferromagnetic", "kind_of_order_is_decided_in_this_method": false}, "notes_on_the_results": {"notes": ["The density has maxima away from the nuclei, whose 0.45 electrons per formula unit belong to no atom.", "The remaining notes are on the crystal's structure and ground state.", "The magnetic order is undecided, since the lowest states are too close to rank with confidence. DFT often gives a metal weak moments that the real one lacks, so this one's may not be real."]}, "run_times": {"this_property": ["Our DFT code, r²SCAN single point with Bader charges (10 atoms, 480 k-points, spin-polarised): 32 s on 16 vCPUs (AMD EPYC)."]}}